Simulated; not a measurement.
{"material": "amorphous Ta₅₄Al₂₉Ti₁₇ oxide", "nominal_atomic_percent": {"Al": 9.28, "O": 68.0, "Ta": 17.28, "Ti": 5.44}, "how_its_cells_were_made": "The learned potential PET-MAD-S 1.6 cooled 6 melts of about 99 atoms (starting temperature 4000 to 4500 K) at 88 to 99 K/ps, with its pressure corrected to DFT's, to 45% of their starting temperature, and then to 300 K in a few ps. VASP, in r²SCAN+rVV10 without spin, then relaxed each glass's atoms and volume at 0 K. Springs kept the hot anions from pairing. So fast a quench leaves more disorder than a real glass has, and the composition may really crystallise or unmix.", "cell": "Number 6 of 6. One cell's values scatter about the glass's.", "atoms_in_the_cell": {"Al": 10, "O": 70, "Ta": 18, "Ti": 5}, "structure": {"method": "A learned potential's quench, last relaxed in r²SCAN+rVV10 by our DFT code.", "cubic_cell_side_angstrom": 10.959, "positions_angstrom": {"Al": [[1.37, 5.8, 6.84], [6.0, 2.82, 6.08], [8.17, 7.81, 8.16], [3.08, 9.16, 1.84], [9.65, 0.85, 4.44], [2.59, 6.89, 3.95], [3.95, 7.22, 8.33], [1.59, 6.2, 9.74], [6.71, 0.22, 4.67], [8.43, 1.82, 7.02]], "O": [[2.1, 7.01, 7.97], [10.05, 9.89, 4.5], [5.72, 0.97, 3.34], [8.07, 5.25, 5.09], [7.29, 3.49, 1.96], [0.63, 5.07, 8.72], [3.69, 8.04, 3.1], [8.2, 0.29, 3.55], [1.74, 9.82, 2.71], [6.81, 3.19, 10.01], [8.88, 7.73, 6.52], [6.68, 9.06, 2.98], [3.94, 5.36, 1.13], [5.72, 7.5, 4.9], [9.57, 3.14, 7.37], [5.24, 10.46, 5.45], [1.22, 2.96, 10.87], [9.51, 0.62, 6.25], [6.92, 3.67, 7.31], [9.29, 4.14, 10.03], [4.65, 3.88, 9.03], [7.59, 9.64, 5.41], [4.82, 0.12, 9.43], [8.96, 7.54, 3.84], [1.24, 6.59, 2.9], [10.58, 5.67, 6.56], [9.18, 9.08, 1.58], [4.36, 10.35, 1.25], [1.64, 3.86, 2.44], [10.02, 6.42, 1.13], [0.21, 1.13, 3.63], [2.37, 1.62, 5.37], [5.38, 8.01, 1.07], [2.26, 4.32, 6.62], [6.61, 3.58, 4.38], [8.92, 9.65, 8.21], [3.74, 2.38, 10.93], [7.28, 10.02, 10.45], [8.17, 5.85, 8.18], [10.51, 1.06, 9.15], [10.43, 9.78, 10.45], [6.13, 5.84, 2.85], [4.85, 2.02, 7.45], [6.26, 5.83, 10.32], [4.49, 3.4, 5.34], [10.12, 5.18, 3.77], [9.68, 3.81, 1.77], [2.96, 1.18, 2.62], [8.8, 1.35, 0.25], [1.81, 0.14, 10.74], [1.45, 5.35, 0.4], [3.99, 8.44, 6.98], [8.5, 7.64, 9.9], [2.24, 10.01, 5.33], [7.09, 1.47, 5.88], [4.81, 8.25, 9.62], [0.13, 8.94, 6.78], [2.05, 9.62, 8.48], [7.87, 1.14, 8.57], [4.37, 3.24, 2.28], [2.31, 1.95, 8.25], [0.49, 7.57, 10.08], [5.95, 1.29, 0.39], [3.38, 6.23, 9.77], [6.62, 8.51, 7.79], [5.19, 6.1, 7.69], [9.16, 2.6, 4.39], [1.87, 7.11, 5.55], [2.58, 8.55, 0.29], [3.68, 5.53, 4.09]], "Ta": [[8.56, 9.28, 3.32], [3.13, 2.69, 6.63], [5.18, 2.11, 9.62], [5.74, 8.85, 6.18], [1.24, 1.56, 9.71], [1.96, 8.8, 6.7], [5.43, 9.75, 10.59], [2.7, 3.9, 0.93], [6.25, 4.91, 8.59], [9.76, 4.71, 8.25], [8.45, 3.99, 3.54], [1.83, 0.34, 3.86], [8.34, 3.12, 0.4], [0.22, 5.26, 2.12], [5.05, 4.42, 3.59], [8.86, 0.01, 9.66], [4.75, 1.29, 1.88], [9.81, 7.99, 0.12]], "Ti": [[9.43, 9.63, 6.32], [1.41, 9.38, 10.14], [5.59, 7.61, 3.04], [4.79, 6.59, 0.03], [9.36, 6.39, 5.24]]}}, "density": {"method": "The volume that VASP's r²SCAN+rVV10 gave after the learned potential's quench.", "known_error": "It was 4% from the measured density (root mean square) in 45 oxide glasses and dense films.", "g_per_cm3": 6.16}, "thermal_conductivity": {"method": "Calculated by the harmonic theory of Allen and Feldman, in r²SCAN+rVV10 without spin, by our plane-wave PAW DFT code. That relaxed the cell's atoms again at its volume, to 0.003 eV/Å, and found its force constants by perturbation theory, at 500 eV and Γ. They were interpolated to 4×4×4 wavevectors, with the long-ranged forces of the Born charges. A mode's diffusivity sums its couplings to the others by the heat flux, and we gave that sum's delta function a Gaussian's standard deviation of 1.2 meV, which is four spacings of the lower half of the modes. The modes have Bose–Einstein statistics, and the structure is frozen at every temperature. Anharmonicity, the long free paths of sound waves, any electrons' heat and a film's interfaces are left out.", "known_error": "It usually reads low, and it failed its check on films. For about 55 bulk oxide glasses at room temperature, it gave a median 0.8 of the measured value, and 0.65 to 1.1 for eight in ten. About a quarter of those were measured as diffusivities, which we multiplied by our own heat capacities. For 19 oxide and nitride films the median was 0.8 too, but that range was 0.5 to 1.6, and it predicted the changes between one laboratory's films no better than assuming none. In–Zn and In–Ga–Zn oxides read 0.45 to 0.75, and no oxide of Hf or Zr could be checked. Other temperatures are nearly unchecked, and the cold values can be much lower still, as Si₃N₄'s was at 100 K.", "cautions": ["Some of these results are doubtful; see the notes after them."], "at_300_k_w_per_m_k": 0.782, "along_x_y_and_z_at_300_k_w_per_m_k": [0.751, 0.801, 0.794], "by_temperature_w_per_m_k": {"100 K": 0.384, "150 K": 0.532, "200 K": 0.641, "250 K": 0.722, "300 K": 0.782, "400 K": 0.862, "500 K": 0.909, "600 K": 0.938}, "notes_on_the_results": {"cautions": ["In this cell, some interpolated modes away from Γ are imaginary, and are left out."]}}, "dielectric_response": {"method": "Perturbation theory in r²SCAN+rVV10 by our DFT code, on a shifted 2×2×2 mesh, with the ions' part from the harmonic modes at Γ. One soft mode can dominate that part in a cell.", "known_error": "These weren't themselves checked against measurements. In 356 oxide cells both constants were a median 2% above those of a method in VASP, whose static constant erred by about 25% against measured oxides. That one was 1.6 to 1.8 times too high for five of nine films with much La or Zr, and only 0.4 to 0.6 of the four highest measured constants, those of Nb₂O₅, SrTa₂O₆, LaLuO₃ and a bismuth borate.", "electronic_dielectric_constant": 4.0, "static_dielectric_constant": 18.5, "mean_born_charges_e": {"Al": 3.27, "O": -2.3, "Ta": 5.79, "Ti": 4.81}}, "run_times": ["r²SCAN+rVV10 relaxation, perturbation theory with a field and Allen–Feldman sums in our DFT code (103 atoms): 621 s on 16 vCPUs (AMD EPYC)."]}